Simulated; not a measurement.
{"formula": "(H3O)4(SO4)2·9H2O", "space_group": "Cm", "property": "relaxed structure and formation energy", "method": {"name": "r²SCAN+rVV10", "program": "dft", "known_error": "On molecular and organic crystals with hydrogen in our tests, none with a Hubbard U, it put 14 formation energies 0.1 eV per atom below their measured enthalpies, and made volumes 5% too small, on average. Its competing phases and elements may have used any of our builds. Put on one zero, their energies agreed within 0.13 meV per atom in nine of ten, but about one magnetic run in fifty ended in another state."}, "notes": ["The hull is built from a list of measured and predicted phases of these elements, in the same method. Most of those were relaxed by a learned potential and then loosely by DFT, which in a few left the potential's cell as it was.", "The formation energy leaves out zero-point energy, which matters with so much hydrogen.", "The cohesive energy is relative to free atoms, and not to free molecules.", "A label such as H1 counts that element's sites, in the structure's order.", "The relaxed crystal is itself among the listed phases, one from the Materials Project.", "In a crystal of molecules, the gap in r²SCAN+rVV10 was typically 35 to 45% narrower than by G₀W₀ in our tests."], "caution": "Some of these results are doubtful; see the notes after them.", "structure": {"cell": {"a": 6.131, "b": 26.41, "c": 5.792, "beta": 111.07}, "sites": [["H", "2a", 0, 0, 0], ["H", "2a", 0.2346, 0, 0.7309], ["H", "4b", 0.032, 0.0963, 0.2644], ["H", "4b", 0.0008, 0.2319, 0.2449], ["H", "4b", 0.0258, 0.2028, 0.5261], ["H", "4b", 0.0732, 0.4226, 0.5827], ["H", "4b", 0.0732, 0.3951, 0.828], ["H", "4b", 0.0985, 0.0335, 0.4751], ["H", "4b", 0.2372, 0.1955, 0.4134], ["H", "4b", 0.2473, 0.4672, 0.8918], ["H", "4b", 0.2273, 0.3277, 0.5771], ["H", "4b", 0.3201, 0.4194, 0.3418], ["H", "4b", 0.3557, 0.0299, 0.1041], ["H", "4b", 0.3677, 0.2745, 0.8913], ["H", "4b", 0.4208, 0.2186, -0.008], ["H", "4b", 0.4622, 0.347, 0.7852], ["S", "4b", 0.393, 0.1287, 0.1653], ["O", "2a", 0.1923, 0, 0.5461], ["O", "2a", 0.2664, 0, 0.0165], ["O", "2a", 0.8309, 0, -0.0154], ["O", "4b", -0.0155, 0.3483, -0.0134], ["O", "4b", -0.0088, 0.0818, 0.4002], ["O", "4b", 0.0147, 0.4207, 0.2552], ["O", "4b", 0.141, 0.4228, 0.7629], ["O", "4b", 0.1161, 0.2193, 0.4292], ["O", "4b", 0.1397, 0.1191, 0.0512], ["O", "4b", 0.3599, 0.2512, 0.022], ["O", "4b", 0.3869, 0.3178, 0.6826], ["O", "4b", 0.4416, 0.1623, 0.3843]], "relaxed_in": "r²SCAN+rVV10", "before_relaxation": {"source": "a measured one from the Crystallography Open Database", "space_group": "Cm", "cell": {"a": 6.287, "b": 26.876, "c": 5.936, "beta": 112.26}, "sites": [["H", "2a", 0, 0, 0], ["H", "2a", 0.226, 0, 0.72], ["H", "4b", 0.062, 0.0929, 0.314], ["H", "4b", 0.075, 0.2249, 0.309], ["H", "4b", 0.096, 0.2072, 0.558], ["H", "4b", 0.115, 0.4249, 0.659], ["H", "4b", 0.117, 0.404, 0.86], ["H", "4b", 0.151, 0.0299, 0.52], ["H", "4b", 0.266, 0.2002, 0.468], ["H", "4b", 0.298, 0.4728, 0.932], ["H", "4b", 0.316, 0.3283, 0.647], ["H", "4b", 0.379, 0.4214, 0.388], ["H", "4b", 0.38, 0.023, 0.13], ["H", "4b", 0.427, 0.2664, 0.959], ["H", "4b", 0.459, 0.2251, 0.037], ["H", "4b", 0.486, 0.3438, 0.792], ["S", "4b", 0.435, 0.129, 0.21], ["O", "2a", 0.2139, 0, 0.5855], ["O", "2a", 0.305, 0, 0.06], ["O", "2a", 0.8651, 0, 0.0019], ["O", "4b", 0.0185, 0.3489, 0.0322], ["O", "4b", 0.0241, 0.0808, 0.4259], ["O", "4b", 0.0543, 0.4194, 0.2985], ["O", "4b", 0.161, 0.4239, 0.8022], ["O", "4b", 0.1665, 0.218, 0.4666], ["O", "4b", 0.1853, 0.1203, 0.0997], ["O", "4b", 0.4276, 0.2506, 0.0623], ["O", "4b", 0.4383, 0.3169, 0.724], ["O", "4b", 0.4895, 0.1624, 0.4241]]}}, "values": {"formation_energy_eV_per_atom": -1.133, "energy_above_hull_meV_per_atom": 0, "cohesive_energy_eV_per_atom": 3.7, "band_gap_eV": 5.91, "gap_is_direct": true, "least_direct_gap_eV": 5.91, "density_g_per_cm3": 1.63, "volume_Å3_per_atom": 8.26, "magnetic_order": "none", "dimensions_of_bonding": 0, "is_polar": true, "nearest_neighbours_Å": {"H–O": 0.97, "S–O": 1.47}, "neighbours": {"H1, H2, H3, H5, H7, H9, H11, H13 and H14": "1 O at 0.98 to 1.02 Å, facing 1 O at 1.55 to 1.74 Å (O–H···O 171 to 178°)", "H4 and H10": "2 O (1 at 1.05 to 1.10 and 1 at 1.35 to 1.42 Å) (178° apart)", "H6, H12, H15 and H16": "1 O at 0.97 to 0.98 Å, facing 1 O at 1.76 to 1.81 Å (O–H···O 158 to 177°)", "H8": "1 O at 1.06 Å, facing 1 O at 1.43 Å (O–H···O 174°)", "S": "4 O (2 at 1.47, 1 at 1.49 and 1 at 1.50 Å)", "O1, O3 and O8": "3 H at 1.00 to 1.10 Å", "O2, O5 and O11": "2 H at 0.98 to 0.99 Å (106 to 108° apart)", "O4, O6, O9 and O12": "1 S at 1.47 to 1.50 Å", "O7 and O10": "3 H (2 at 0.97 to 0.99 and 1 at 1.35 to 1.42 Å)"}, "lowest_mixture_of_other_formulas": [{"formula": "(H5O2)2(SO4)·4H2O", "space_group": "Cc", "share_of_atoms": 0.731, "formation_energy_eV_per_atom": -1.122, "structure_is_from": "the Materials Project"}, {"formula": "(H5O2)2(SO4)", "space_group": "P-42_1c", "share_of_atoms": 0.269, "formation_energy_eV_per_atom": -1.153, "structure_is_from": "the Materials Project"}], "energy_above_that_mixture_meV_per_atom": -3}, "measured": ["Measured at 189 K: a = 6.287 Å, b = 26.876 Å, c = 5.936 Å and β = 112.26° (Mootz and Merschenz-Quack, Zeitschrift für Naturforschung B, 1987; COD 7228504). The relaxed volume is 5.7% smaller. In the measured cell, the relaxed fractional coordinates put every atom but H within 0.17 Å of its measured place, and every H within 0.35 Å. A measured place of H is often rough, above all where it was found with X-rays, which hardly see H and put it too near the atom that it is bonded to.", "Measured: volume 8.76 Å³/atom (diffraction)."], "notes_on_the_results": {"notes": ["DFT reaches this structure both by itself and after a learned potential has taken the relaxation's first steps. No distortion of lower symmetry was looked for, except any that an order of spins or orbitals brings, so the crystal may be unstable against one.", "Its volume ends 6% smaller than in the measured structure from which it began. The calculation leaves out thermal and zero-point expansion.", "The strongest bonds, judged by their lengths, form separate groups or atoms of several kinds, and the shortest contact between those is H–O at 1.43 Å. Between atoms other than H it is O–O at 2.48 Å.", "The formation energy is relative to H₂ molecules, orthorhombic S₈ and O₂ molecules.", "Learned potentials relaxed some other structures of this formula and put them higher, and DFT didn't calculate them, so one may still be lower.", "No moments survive from a start with parallel spins.", "The band gap is direct, at Γ. The valence bands are as high at the zone-boundary point k = (0, 1, 0), to within 0.01 eV. Here k is in the reciprocal axes of the conventional cell."]}, "run_times": {"relaxation_and_ground_state": ["The learned potential PET-MAD, first guess at the structure, which DFT may not use (53 atoms): 27 s on 4 vCPUs (Intel Xeon).", "r²SCAN+rVV10 single point, 2 runs (53 atoms, 32 k-points, spin-polarised): 11 to 16 s each on 16 vCPUs (AMD EPYC).", "r²SCAN+rVV10 relaxation, 4 runs (53 atoms): from 14 s (15 k-points, 9 steps) to 65 s (32 k-points, 10 steps) on 16 vCPUs, summing to 2.1 min.", "r²SCAN+rVV10 single point with band energies, 2 runs (53 atoms, 32 k-points): 15 s (bands at 10 k-points) and 22 s (bands at 48 k-points) on 16 vCPUs (Intel Xeon).", "Together these used 52 vCPU-minutes."]}}